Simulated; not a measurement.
{"formula": "Tl2MoO4", "space_group": "C2", "property": "dielectric response", "method": {"name": "r²SCAN perturbation theory, at 0 K", "program": "dft", "known_error": "In our tests against measurements, in r²SCAN, electronic permittivities under 5, in transition metals' compounds, were typically 10% off (4 crystals), and static ones under 20 were 4% off (85, mostly measured at room temperature)."}, "notes": ["The indices and the reflectance, at normal incidence, hold well below the gap and above the vibrations, and the polarisability is by Clausius and Mossotti's relation. A single permittivity is a mean over directions, and the single index and the reflectance follow from the mean electronic permittivity. The principal indices are listed lowest first, and the birefringence is their spread.", "Tensors have x along a and y in the plane of a and b, and a Born tensor is that of the atom at its site's listed position, with a row for each direction of the field. An element's sites are numbered in the structure's order.", "The listed frequencies are harmonic, at Γ and transverse, with each degenerate set given once. Stability away from Γ wasn't calculated.", "The static permittivity is for a cell that keeps its shape, so it leaves out any part from a piezoelectric strain.", "The values leave out spin–orbit coupling.", "The remaining notes are on the crystal's structure and ground state.", "In a wide-gap oxide of Ti, V, Nb, Ta, Mo or W, the gap in r²SCAN is typically 0 to 15% below the measured edge of absorption, by our tests.", "With spin–orbit coupling a gap in r²SCAN is usually too narrow, so it needn't be nearer the real one than the gap without."], "caution": "Some of these results are doubtful; see the notes after them.", "structure": {"cell": {"a": 10.454, "b": 6.498, "c": 8.046, "beta": 91.41}, "sites": [["Tl", "2a", 0, 0, 0], ["Tl", "2b", 0, 0.0422, 0.5], ["Tl", "4c", 0.164, 0.4974, 0.8183], ["Mo", "4c", 0.1609, 0.5194, 0.3075], ["O", "4c", 0.0506, 0.7259, 0.3024], ["O", "4c", 0.0841, 0.3151, 0.1973], ["O", "4c", 0.1981, 0.4369, 0.5125], ["O", "4c", 0.1973, 0.0928, 0.7943]], "relaxed_in": "r²SCAN", "starting_structure": "a calculated one from the Materials Project"}, "values": {"static_permittivity": 19.9, "electronic_permittivity": 4.26, "ionic_permittivity": 15.7, "refractive_index": 2.06, "principal_refractive_indices": [2.04, 2.045, 2.103], "birefringence": 0.063, "reflectance_below_the_gap": 0.12, "electronic_polarisability_Å3_per_formula_unit": 17.0, "static_permittivity_tensor": [[17.0, 0, -0.2], [0, 16.8, 0], [-0.2, 0, 26.0]], "electronic_permittivity_tensor": [[4.4, 0, 0.06], [0, 4.16, 0], [0.06, 0, 4.2]], "born_charges_e": [{"site": "Tl1", "mean": 2.13, "tensor": [[1.9, 0, -0.31], [0, 2.05, 0], [-0.34, 0, 2.43]]}, {"site": "Tl2", "mean": 1.89, "tensor": [[1.75, 0, -0.13], [0, 2.3, 0], [0.03, 0, 1.63]]}, {"site": "Tl3", "mean": 1.89, "tensor": [[1.73, -0.26, 0.12], [-0.06, 1.78, 0.1], [-0.01, 0.2, 2.17]]}, {"site": "Mo", "mean": 4.04, "tensor": [[4.28, 0.13, 0.03], [0.27, 3.87, -0.25], [0.27, -0.2, 3.95]]}, {"site": "O1", "mean": -1.88, "tensor": [[-2.03, 1.37, -0.13], [1.09, -2.59, -0.18], [-0.24, -0.03, -1.03]]}, {"site": "O2", "mean": -2.03, "tensor": [[-1.72, -0.99, -0.73], [-0.77, -2.64, -1.05], [-0.52, -1.01, -1.72]]}, {"site": "O3", "mean": -1.9, "tensor": [[-0.91, 0.11, -0.43], [0.07, -1.03, 0.78], [-0.35, 0.57, -3.75]]}, {"site": "O4", "mean": -2.13, "tensor": [[-3.17, 0.77, 1.35], [0.76, -1.56, -0.4], [1.02, -0.19, -1.65]]}], "infrared_active_frequencies_cm-1": [19, 29, 34, 34, 34, 47, 51, 53, 60, 67, 70, 74, 75, 80, 86, 89, 90, 107, 117, 120, 133, 280, 287, 294, 295, 304, 310, 319, 321, 327, 337, 774, 785, 796, 797, 813, 815, 896, 897], "permittivity_that_each_adds": [3.17, 0.81, 1.14, 0.11, 0.16, 0.03, 0.32, 0.0, 0.67, 1.58, 1.02, 1.55, 1.35, 0.68, 1.25, 0.29, 0.08, 0.23, 0.01, 0.14, 0.02, 0.03, 0.01, 0.04, 0.0, 0.01, 0.05, 0.02, 0.02, 0.05, 0.01, 0.28, 0.19, 0.11, 0.06, 0.18, 0.0, 0.0, 0.0], "other_optical_frequencies_cm-1": [], "highest_polar_longitudinal_frequency_cm-1": 903}, "ground_state": {"method": "r²SCAN", "program": "dft", "energy_above_hull_meV_per_atom": 0, "magnetic_order": "none"}, "notes_on_the_results": {"notes": ["Of the 15.7 that the ions add to the mean permittivity, 3.17 comes from the vibration at 19 cm⁻¹ (kinetic energy 71% Tl and 22% O), 1.58 from that at 67 cm⁻¹ (51% Tl, 26% O and 22% Mo) and 1.55 from that at 74 cm⁻¹ (42% O, 32% Mo and 26% Tl). The polar vibrations' mean frequency, weighted by what each adds and taken over inverse squares, is 36 cm⁻¹.", "The lowest optical vibration's kinetic energy is 71% Tl and 22% O, and the highest one's 100% O.", "The lowest frequency is too near zero to tell whether the crystal would distort, since for such a vibration a real one under 20 cm⁻¹ can't be told from an imaginary one."]}, "run_times": {"this_property": ["r²SCAN DFPT Γ-point phonons, permittivity and Born charges with their ground state (14 atoms, 36 k-points, further k-points of its own for the field's response): 57 s on 16 vCPUs (Intel Xeon).", "r²SCAN DFPT Γ-point phonons with their ground state (14 atoms, 144 k-points): 89 s on 16 vCPUs (Intel Xeon).", "Together these used 39 vCPU-minutes."]}}